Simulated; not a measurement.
{"formula": "SnSe", "space_group": "Pnma", "property": "relaxed structure and ground state", "method": {"name": "MS2", "program": "VASP 6.6.1", "in_general": "The crystal is relaxed with density functional theory in VASP, a plane-wave PAW code, using MS2, a meta-GGA functional, with spin. DFT starts from a learned potential's guess (PET-MAD or PET-OMat) where that lies near the starting structure, and from the starting structure too where the guess goes far. A few collinear magnetic orders are tried wherever a moment survives, and the relaxation keeps the starting symmetry unless such an order lowers it. All this is at 0 K, for perfectly ordered crystals, without zero-point energy, spin–orbit coupling, a Hubbard U or long-range dispersion forces. VASP gives the energies, forces and stresses, and our own optimiser moves the atoms and the cell, with the stress corrected for the finite cutoff. In our tests, runs on one structure settled in states up to 0.17 eV per atom apart, and volumes were up to 8% too small."}, "values": {"volume_Å3_per_atom": 26.37, "density_g_per_cm3": 6.22, "formation_energy_eV_per_atom": -0.407, "band_gap_eV": 0.53, "least_direct_gap_eV": 0.69, "magnetic_order": "none"}, "structure": {"cell": {"a": 11.39, "b": 4.126, "c": 4.489}, "sites": [["Sn", "4c", 0.1147, 0.25, 0.1053], ["Se", "4c", 0.3545, 0.25, 0.0142]], "relaxed_in": "MS2", "starting_structure": "a calculated one from the Materials Project", "before_relaxation": {"space_group": "Pnma", "cell": {"a": 11.664, "b": 4.126, "c": 4.701}, "sites": [["Sn", "4c", 0.1188, 0.25, 0.1234], ["Se", "4c", 0.3514, 0.25, 0.0092]]}}, "notes_on_the_results": {"notes": ["Relaxed SnSe: space group Pnma, 8 atoms in the primitive cell, 26.37 Å³ per atom, 6.22 g/cm³", "Neighbours: Sn has 6 Se (3 at 2.76 to 2.78 and 3 at 3.38 to 3.42 Å) and 2 Sn at 3.46 Å [1 more Se at 4.06 Å]. Se has 6 Sn (3 at 2.76 to 2.78 and 3 at 3.38 to 3.42 Å).", "The strongest bonds, judged by their lengths, form layers, and the shortest contact between those is Sn–Se at 3.42 Å.", "Formation energy: −0.407 eV per atom, from white Sn (space group I4_1/amd; MS2 puts this form 43 meV per atom lower than grey Sn) and trigonal Se (space group P3_121).", "Magnetism: no moments survive from a start with parallel spins.", "Band gap (MS2): 0.53 eV, indirect, from a point near k = (0.01, 0, 0.44) to a point near k = (0, 0.31, 0). The least direct gap is 0.69 eV, at a point near k = (0, 0.3, 0). Here k is in the reciprocal axes of the conventional cell."]}, "run_times": {"this_calculation": ["VASP, MS2 single point (8 atoms, 24 k-points, spin-polarised, light settings): 4.7 min on 4 vCPUs (AMD EPYC).", "The learned potential PET-OMat, finite-difference Hessian to precondition DFT's relaxation, 2 runs (8 atoms): 14 to 15 s each on 4 vCPUs.", "VASP, MS2 relaxation, 2 runs (8 atoms): 8.2 min (100 k-points, 7 steps) and 21 min (50 k-points, 8 steps) on 16 vCPUs (AMD EPYC).", "VASP, MS2 single point with band energies (8 atoms, 100 k-points, bands at 200 k-points): 17 min on 16 vCPUs (AMD EPYC).", "Together these used 13 vCPU-hours."]}}